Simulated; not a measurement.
{"material": "amorphous Si₅₁N₃₁C₉H₉ at 2.381 g/cm³", "family": "covalent amorphous films", "design": {"base": "Si", "second": "N", "second_percent": 31, "third": "C", "third_percent": 9, "fourth": "H", "fourth_percent": 9, "packing": 89}, "nominal_atomic_percent": {"C": 9.0, "H": 9.0, "N": 31.0, "Si": 51.0}, "method": "One cell of this glass, which learned potentials quenched from the melt and DFT then relaxed. One cell's values scatter about the glass's. Springs hindered gas molecules from forming while it was hot, and where there is Si they also hinder any O from bonding to C or H. The density is an input. So fast a quench leaves far more dangling bonds than a real film has, and the composition may really crystallise or unmix. VASP then calculated the cells in r²SCAN+rVV10 at one k-point, without spin. A cell counts as relaxed if no force is over 0.15 eV/Å. A learned potential proposes how the ions follow a strain or a field, and directions in which it slides are pinned. That can leave one cell's modulus a fifth too high. The moduli are Voigt's averages, an upper bound. Neighbours are counted within 0.4 Å of the sum of their covalent radii but not across four-membered rings, and their means are over the atoms other than hydrogen. The mean bond length averages each kind of bond's median, and leaves out bonds to hydrogen. The formation energy is from the elements' crystals and molecules, whose runs had their own cutoff and k-meshes, with no correction. The electrons' responses are plain r²SCAN's. The spectrum is of independent electrons on a finer mesh, with the empty bands raised by HSE06's shift. The index is at 633 nm, from ε∞ in a finite field, with that spectrum's dispersion. A defect's absorption can pull a cell's index below √ε∞.", "check_against_measurements": {"summary": "Against measurements on deposited films, at their measured densities, this method's mean error, and its root-mean-square error in a change, were: Young's modulus 15% high and 31% (9 cases, and 4 with no value); index 31% high and 76% (10 cases, and 7 with no value); dielectric constant κ 4% low and 23% (13 cases, and 1 with no value). Over amorphous materials of all sorts, they were 1% high and 2% for 50 bond lengths, and 1% high and 13% for 53 coordination numbers. The index did no better than predicting no change. No formation energy or thermal conductivity was compared.", "properties": {"Young's modulus": {"bar": "missed, with an error in a change of 31%, against a bar of 22% and 143% for predicting no change", "least_change_taken_as_resolved": "37%"}, "dielectric constant κ": {"bar": "missed, with an error in a change of 23%, against a bar of 15% and 40% for predicting no change", "least_change_taken_as_resolved": "27%"}, "mean bond length": {"bar": "missed, with an error in a change of 2.7% among films, against a bar of 2% and 22% for predicting no change", "least_change_taken_as_resolved": "4%"}, "mean coordination number": {"bar": "missed, with an error in a change of 13% (15% among films), against a bar of 10% and 69% for predicting no change", "least_change_taken_as_resolved": "17%"}}, "failed": {"refractive index": "an error in a change of 76%, against a bar of 3.5% and 18% for predicting no change"}}, "atoms_in_the_cell": {"C": 10, "H": 10, "N": 34, "Si": 56}, "density_g_per_cm3": 2.381, "youngs_modulus_gpa": 154.833, "mean_coordination": 3.64, "mean_bond_length_angstrom": 1.921, "formation_energy_ev_per_atom": -0.444, "pressure_gpa": -3.372, "static_dielectric_constant": 10.677, "refractive_index": 1.898, "bulk_modulus_gpa": 88.83, "shear_modulus_gpa": 64.007, "electronic_dielectric_constant": 7.047, "hse06_gap_between_levels_at_gamma_ev": 0.659, "failures": [], "structure_from_the_learned_potential": {"cubic_cell_side_angstrom": 11.497, "positions_angstrom": {"C": [[8.115, 9.621, 2.241], [2.743, 10.365, 1.959], [1.349, 8.446, 0.152], [10.209, 7.348, 1.231], [6.134, 7.369, 10.461], [9.273, 5.249, 4.695], [0.073, 3.345, 3.506], [11.112, 9.981, 2.306], [2.719, 10.604, 6.326], [1.191, 8.039, 10.357]], "H": [[1.639, 5.483, 9.057], [3.034, 7.896, 6.512], [11.452, 5.765, 6.367], [1.464, 3.462, 6.094], [0.593, 3.709, 4.406], [2.821, 5.03, 11.308], [3.658, 7.443, 9.364], [4.348, 4.943, 6.853], [11.242, 3.807, 7.737], [1.109, 8.88, 7.762]], "N": [[9.333, 0.311, 0.624], [9.433, 4.659, 1.775], [8.233, 7.437, 8.908], [9.263, 5.097, 7.741], [1.044, 0.536, 3.927], [0.251, 11.308, 7.69], [9.118, 5.336, 10.594], [8.079, 2.584, 10.551], [6.96, 4.785, 9.065], [10.876, 6.949, 9.091], [6.51, 0.693, 9.235], [7.367, 9.322, 6.937], [8.262, 2.506, 7.658], [9.643, 0.765, 3.4], [10.698, 2.05, 5.824], [6.844, 4.585, 3.314], [5.192, 6.263, 4.754], [9.983, 9.395, 8.146], [9.392, 0.429, 9.25], [0.28, 5.298, 11.281], [4.063, 8.889, 4.294], [8.178, 2.581, 4.866], [3.953, 9.372, 11.11], [0.247, 9.472, 5.356], [8.928, 0.067, 6.476], [6.873, 4.614, 6.26], [10.501, 9.604, 10.774], [7.743, 10.099, 10.495], [6.877, 4.78, 0.506], [7.805, 2.39, 1.914], [5.213, 9.51, 8.694], [5.86, 6.974, 7.496], [9.347, 7.395, 6.237], [5.505, 10.9, 3.059]], "Si": [[3.265, 0.685, 1.194], [7.798, 4.175, 7.648], [4.282, 1.82, 5.157], [0.968, 1.396, 0.946], [2.968, 8.841, 0.913], [3.87, 10.353, 3.397], [3.458, 0.587, 7.233], [9.006, 1.805, 6.213], [9.321, 10.851, 10.643], [10.02, 11.097, 7.841], [4.554, 6.999, 1.874], [1.322, 1.149, 8.206], [0.768, 6.305, 9.925], [1.074, 11.119, 2.389], [6.429, 6.534, 0.635], [7.721, 4.138, 1.882], [7.718, 4.282, 10.574], [4.652, 8.391, 9.916], [9.43, 6.113, 9.112], [8.018, 1.491, 0.451], [8.024, 1.535, 9.089], [2.608, 0.199, 4.743], [11.096, 1.583, 4.149], [7.631, 8.891, 3.936], [1.002, 10.006, 6.749], [7.718, 8.398, 10.53], [5.502, 5.703, 6.343], [6.369, 10.176, 1.716], [8.402, 7.956, 1.206], [9.541, 10.967, 2.185], [5.12, 5.139, 3.36], [3.772, 9.087, 5.981], [6.171, 0.452, 4.329], [11.369, 8.942, 3.889], [3.776, 3.085, 3.243], [1.535, 3.229, 2.292], [1.757, 2.055, 10.426], [6.576, 11.356, 10.937], [7.717, 4.269, 4.791], [9.978, 5.785, 6.34], [4.216, 11.089, 10.909], [5.089, 11.307, 8.78], [11.181, 8.903, 0.752], [5.742, 8.744, 7.227], [11.111, 8.683, 9.388], [9.125, 7.217, 4.507], [5.359, 7.8, 3.884], [7.678, 10.552, 5.715], [6.645, 6.509, 8.939], [11.085, 6.938, 2.899], [8.07, 1.588, 3.458], [0.387, 2.799, 6.886], [1.606, 4.21, 0.132], [8.747, 8.42, 7.466], [10.168, 5.603, 0.461], [10.37, 4.744, 3.268]]}}, "structure_relaxed_by_dft": {"cubic_cell_side_angstrom": 11.497, "positions_angstrom": {"C": [[8.093, 9.607, 2.254], [2.319, 9.661, 2.48], [1.367, 8.446, 11.491], [10.251, 7.401, 1.198], [6.134, 7.395, 10.525], [9.297, 5.237, 4.701], [0.08, 3.325, 3.476], [11.142, 10.03, 2.183], [2.734, 10.588, 6.344], [1.189, 8.084, 10.202]], "H": [[1.609, 5.429, 8.966], [2.981, 7.862, 6.639], [11.458, 5.754, 6.425], [1.325, 3.575, 6.123], [0.622, 3.672, 4.378], [2.832, 5.087, 11.325], [3.554, 7.551, 9.678], [4.346, 4.902, 6.895], [11.078, 3.694, 7.782], [0.991, 8.887, 7.728]], "N": [[9.348, 0.31, 0.605], [9.456, 4.694, 1.769], [8.209, 7.449, 8.904], [9.238, 5.102, 7.756], [1.053, 0.535, 3.867], [0.237, 11.314, 7.613], [9.113, 5.363, 10.602], [8.086, 2.59, 10.547], [6.947, 4.792, 9.094], [10.851, 6.965, 9.078], [6.47, 0.708, 9.289], [7.294, 9.302, 6.966], [8.233, 2.504, 7.648], [9.625, 0.753, 3.379], [10.654, 2.032, 5.787], [6.871, 4.586, 3.309], [5.213, 6.214, 4.781], [9.95, 9.409, 8.075], [9.36, 0.431, 9.211], [0.277, 5.358, 11.226], [4.2, 8.858, 4.488], [8.122, 2.561, 4.85], [3.944, 9.44, 11.436], [0.437, 9.373, 5.19], [8.862, 0.06, 6.454], [6.883, 4.631, 6.273], [10.494, 9.626, 10.677], [7.739, 10.125, 10.488], [6.902, 4.788, 0.525], [7.816, 2.387, 1.909], [5.173, 9.512, 8.863], [5.804, 6.966, 7.553], [9.333, 7.381, 6.237], [5.374, 10.799, 2.972]], "Si": [[3.54, 1.613, 0.717], [7.779, 4.182, 7.668], [4.311, 1.796, 5.113], [1.17, 1.365, 0.869], [2.87, 8.597, 1.071], [3.774, 10.187, 3.481], [3.478, 0.562, 7.236], [8.955, 1.796, 6.189], [9.319, 10.869, 10.614], [9.994, 11.11, 7.793], [4.607, 6.969, 1.922], [1.344, 1.154, 8.121], [0.788, 6.315, 9.826], [1.136, 11.116, 2.278], [6.489, 6.541, 0.687], [7.763, 4.138, 1.884], [7.73, 4.29, 10.587], [4.63, 8.458, 10.149], [9.408, 6.123, 9.115], [8.045, 1.495, 0.446], [7.988, 1.541, 9.082], [2.593, 0.196, 4.729], [11.087, 1.563, 4.107], [7.676, 8.852, 3.953], [0.996, 9.978, 6.638], [7.732, 8.424, 10.514], [5.493, 5.681, 6.386], [6.348, 10.103, 1.697], [8.449, 7.981, 1.182], [9.565, 10.944, 2.169], [5.155, 5.112, 3.357], [3.755, 9.039, 6.125], [6.118, 0.34, 4.246], [0.626, 9.009, 3.586], [3.779, 3.057, 3.037], [1.5, 3.208, 2.225], [1.933, 2.192, 10.38], [6.566, 11.38, 10.956], [7.73, 4.276, 4.797], [9.981, 5.775, 6.359], [4.205, 11.161, 11.137], [5.015, 11.312, 8.927], [11.197, 8.973, 0.652], [5.685, 8.745, 7.375], [11.081, 8.708, 9.275], [9.208, 7.199, 4.488], [5.426, 7.773, 3.958], [7.618, 10.514, 5.716], [6.606, 6.516, 8.99], [11.026, 7.055, 2.948], [8.042, 1.554, 3.445], [0.305, 2.79, 6.875], [1.592, 4.275, 0.099], [8.707, 8.411, 7.441], [10.184, 5.658, 0.456], [10.427, 4.783, 3.256]]}}, "run_times": ["melt and quenches on learned NEPs in LAMMPS, and an anneal on PET-MAD-S 1.6, 6 runs (105 to 110 atoms): 3,648 to 4,514 s each on 4 vCPUs (AMD EPYC).", "r²SCAN+rVV10 relaxation in VASP, 6 runs (105 to 110 atoms): 328 to 1,316 s each on 16 vCPUs (AMD EPYC, Intel Xeon).", "r²SCAN response to a field in VASP, 3 runs (105 to 110 atoms): 1,101 to 2,171 s each on 16 vCPUs (AMD EPYC, Intel Xeon).", "r²SCAN+rVV10 force constants in VASP, 3 runs (105 to 110 atoms): 697 to 827 s each on 16 vCPUs (AMD EPYC).", "r²SCAN+rVV10 elastic constants in VASP, 6 runs (105 to 110 atoms): 545 to 1,086 s each on 16 vCPUs (AMD EPYC, Intel Xeon).", "HSE06 levels in VASP, 4 runs (105 to 110 atoms): 112 to 174 s each on 16 vCPUs (AMD EPYC, Intel Xeon).", "r²SCAN optical spectrum in VASP, 4 runs (105 to 110 atoms): 308 to 706 s each on 16 vCPUs (AMD EPYC, Intel Xeon).", "r²SCAN response to a field in VASP, with no result: 118 s on 16 vCPUs (AMD EPYC).", "r²SCAN response to a field in VASP (again, by damped steps, as the Born charges had missed their sum rule) (110 atoms): 4,499 s on 16 vCPUs (AMD EPYC)."]}